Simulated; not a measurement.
{"formula": "SrHfO3", "space_group": "Pnma", "property": "relaxed structure and ground state", "method": {"name": "r²SCAN", "program": "ABINIT 10.8.3", "in_general": "The crystal is relaxed with density functional theory in ABINIT, a plane-wave PAW code, using r²SCAN, a meta-GGA functional, with spin. DFT starts from a learned potential's guess (PET-MAD or PET-OMat) where that lies near the starting structure, and from the starting structure too where the guess goes far. A few collinear magnetic orders are tried wherever a moment survives, and the relaxation keeps the starting symmetry unless such an order lowers it. All this is at 0 K, for perfectly ordered crystals, without zero-point energy, spin–orbit coupling, a Hubbard U or long-range dispersion forces. ABINIT's PAW files are the JTH set, which was made with PBE.", "caveats": ["With this program's PAW files, the formation energies of some oxides, nitrides and fluorides lay 0.04 to 0.07 eV per atom from another program's in tests."]}, "structure": {"cell": {"a": 5.782, "b": 8.145, "c": 5.759}, "sites": [["Sr", "4c", 0.0248, 0.25, 0.4946], ["Hf", "4a", 0, 0, 0], ["O", "4c", 0.486, 0.25, 0.5679], ["O", "8d", 0.2188, 0.5356, 0.7188]], "relaxed_in": "r²SCAN", "starting_structure": "a calculated one from the Materials Project", "before_relaxation": {"space_group": "Pnma", "cell": {"a": 5.777, "b": 8.141, "c": 5.761}, "sites": [["Sr", "4c", 0.0244, 0.25, 0.4948], ["Hf", "4a", 0, 0, 0], ["O", "4c", 0.4866, 0.25, 0.5663], ["O", "8d", 0.2193, 0.5348, 0.7193]]}}, "values": {"volume_Å3_per_atom": 13.56, "density_g_per_cm3": 7.69, "formation_energy_eV_per_atom": -3.693, "band_gap_eV": 4.79, "least_direct_gap_eV": 4.83, "magnetic_order": "none"}, "notes_on_the_results": {"notes": ["Relaxed SrHfO₃: space group Pnma, 20 atoms in the primitive cell, 13.56 Å³ per atom, 7.69 g/cm³", "Neighbours: Sr has 9 O at 2.53 to 3.14 Å [1 more O at 3.25 Å]. Hf has 6 O at 2.08 Å [HfO₆ octahedron]. O1 has 2 Hf at 2.08 Å (158° apart) and 3 Sr (1 at 2.53, 1 at 2.70 and 1 at 3.14 Å). O2 has 2 Hf at 2.08 Å (159° apart) and 3 Sr (1 at 2.56, 1 at 2.79 and 1 at 2.89 Å). The shortest Sr–Hf distance is 3.42 Å.", "Formation energy: −3.693 eV per atom, from fcc Sr (space group Fm-3m, ferromagnetic in r²SCAN, unlike the real metal; the moments lower it by about 8 meV per atom), hcp Hf (space group P6_3/mmc) and O₂ molecules.", "Magnetism: no moments survive from a start with parallel spins.", "Band gap (r²SCAN): 4.79 eV, indirect, from the zone-boundary point k = (0.5, 0, 0.5) to Γ. The least direct gap is 4.83 eV, at Γ. Here k is in the reciprocal axes of the conventional cell."]}, "run_times": {"this_calculation": ["ABINIT, r²SCAN single point, 2 runs (20 atoms): 4.5 min (72 k-points) and 5.7 min (24 k-points, spin-polarised, light settings) on 16 vCPUs.", "The learned potential PET-OMat, finite-difference Hessian to precondition DFT's relaxation (20 atoms): 8 s on 4 vCPUs (Intel Xeon).", "ABINIT, r²SCAN relaxation (20 atoms, 24 k-points, 2 steps): 5.3 min on 16 vCPUs (Intel Xeon).", "ABINIT, r²SCAN single point with band energies (20 atoms, 36 k-points, bands at 102 k-points): 9.3 min on 16 vCPUs (AMD EPYC).", "Together these used 6.6 vCPU-hours."]}}